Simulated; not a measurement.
{"formula": "Ta3N5", "space_group": "Cmcm", "property": "relaxed structure and ground state", "method": {"name": "r²SCAN+rVV10", "program": "dft", "spin_orbit_shift_from": {"band gap": "r²SCAN+rVV10+SOC", "formation energy": "r²SCAN+rVV10+SOC"}, "in_general": "The crystal is relaxed with density functional theory in a plane-wave PAW code, using r²SCAN+rVV10, with spin. That is r²SCAN, a meta-GGA functional, with the nonlocal rVV10 term for dispersion forces. DFT starts from a learned potential's guess (PET-MAD or PET-OMat) where that lies near the starting structure, and from the starting structure too where the guess goes far. A few collinear magnetic orders are tried wherever a moment survives, and the relaxation keeps the starting symmetry unless such an order lowers it. All this is at 0 K, for perfectly ordered crystals, without zero-point energy, spin–orbit coupling or a Hubbard U."}, "structure": {"cell": {"a": 3.867, "b": 10.242, "c": 10.273}, "sites": [["Ta", "4c", 0, 0.1969, 0.25], ["Ta", "8f", 0, 0.1334, 0.5601], ["N", "4c", 0, 0.7632, 0.25], ["N", "8f", 0, 0.047, 0.1191], ["N", "8f", 0, 0.3081, 0.0738]], "relaxed_in": "r²SCAN+rVV10", "starting_structure": "a measured one from the Crystallography Open Database", "before_relaxation": {"space_group": "Cmcm", "cell": {"a": 3.886, "b": 10.212, "c": 10.262}, "sites": [["Ta", "4c", 0, 0.1971, 0.25], ["Ta", "8f", 0, 0.1346, 0.5591], ["N", "4c", 0, 0.7632, 0.25], ["N", "8f", 0, 0.047, 0.1195], ["N", "8f", 0, 0.3086, 0.0738]]}}, "values": {"volume_Å3_per_atom": 12.72, "density_g_per_cm3": 10.0, "formation_energy_eV_per_atom": -1.316, "cohesive_energy_eV_per_atom": 7.44, "band_gap_eV": 1.58, "least_direct_gap_eV": 1.83, "formation_energy_with_spin_orbit_eV_per_atom": -1.31, "band_gap_with_spin_orbit_eV": 1.6, "magnetic_order": "none"}, "measured": ["Measured at 16 K: a = 3.886 Å, b = 10.212 Å and c = 10.262 Å (Acta Crystallographica C 47, 2291, 1991; COD 1005006). The relaxed volume is 0.1% smaller. In the measured cell, the relaxed fractional coordinates put every atom within 0.02 Å of its measured place."], "notes_on_the_results": {"notes": ["Relaxed Ta₃N₅: space group Cmcm, 16 atoms in the primitive cell, 12.72 Å³ per atom, 10.00 g/cm³", "Neighbours: Ta1 has 6 N (2 at 2.04, 2 at 2.05 and 2 at 2.14 Å) and 6 Ta at 3.25 Å. Ta2 has 6 N at 1.94 to 2.26 Å and 6 Ta (1 at 3.00, 3 at 3.25 and 2 at 3.31 Å). N1 has 4 Ta (2 at 2.05 and 2 at 2.22 Å). N2 has 3 Ta (1 at 1.94 and 2 at 2.04 Å). N3 has 4 Ta (2 at 2.03, 1 at 2.14 and 1 at 2.26 Å).", "Formation energy: −1.316 eV per atom, from bcc Ta (space group Im-3m) and N₂ molecules.", "Magnetism: no moments survive from a start with parallel spins.", "Band gap (r²SCAN+rVV10): 1.58 eV, indirect, from a point near k = (0.29, 0, 0) to the zone-boundary point k = (0, 1, 0). The least direct gap is 1.83 eV, at a point near k = (0, 0.5, 0). Here k is in the reciprocal axes of the conventional cell.", "Band gap in r²SCAN+rVV10, with spin–orbit coupling: 1.60 eV, against 1.58 eV without it. With it the least direct gap is 1.83 eV.", "In r²SCAN+rVV10 the coupling raises the formation energy by 0.006 eV per atom, to −1.310."]}, "run_times": {"this_calculation": ["r²SCAN+rVV10 single point, 3 runs (16 atoms): from 6 s (30 k-points) to 14 s (180 k-points) on 4 vCPUs, summing to 34 s.", "r²SCAN+rVV10 relaxation (16 atoms, 48 k-points, 6 steps): 8 s on 16 vCPUs (Intel Xeon).", "r²SCAN+rVV10 single point with band energies (16 atoms, 48 k-points, bands at 82 k-points): 11 s on 16 vCPUs (Intel Xeon).", "r²SCAN+rVV10 single point with band energies, 2 runs (16 atoms, 48 k-points): 7 s (bands at 7 k-points) and 8 s (bands at 19 k-points) on 4 vCPUs (AMD EPYC).", "r²SCAN+rVV10+SOC single point with band energies (16 atoms, 30 k-points, bands at 13 k-points): 20 s on 16 vCPUs (AMD EPYC).", "Together these used 14 vCPU-minutes."]}}